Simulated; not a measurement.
{"compound": "Ru(C5H4SiMe3)2", "formula": "C16H26RuSi2", "g_per_mol": 375.6, "ligands_with_charges_guessed_from_their_bond_lengths": {"C5H4SiMe3": "C[Si](C)(C)c1cc[cH-]c1, bound by 5 C in the start"}, "crystal": "This packing is hypothetical. The start is the measured structure of Fe(C5H4SiMe3)2 (at 173 K, Foucher et al., 1995, doi:10.1107/S0108270195003155; COD 2003892), with its Fe replaced by Ru. A real crystal of the compound, if there is one, may pack or join in another way, which would probably make it less volatile. As it's used here, it's in P2_1/c and is made of molecules, with 2 C16H26RuSi2 in a primitive cell.", "method": "Plane-wave PAW DFT in VASP 6.6.1, at 520 eV, without spin–orbit coupling. rev-vdW-DF2 relaxed the crystal, with its cell and in its starting symmetry unless a mode at Γ proved clearly unstable, and the free molecule. r²SCAN-D4, r²SCAN+rVV10 and, in all but the dearest crystals, PBE0-D4 are single points on those structures. The compound is taken to stay this crystal and to evaporate whole: melting, other crystal forms, the loss of a ligand and decomposition weren't calculated, so a value doesn't show that it can be sublimed. Each molecule is in a cube that keeps it over 9 Å from its images, with a dipole correction. The crystal's k-mesh is 3×2×1 for its energies, in a primitive cell of 6.0×7.9×17.4 Å. PBE0's exact exchange is cut off at 7 Å in both phases. No larger or smaller molecule was tried in the vapour. Its vibrations weren't calculated, so it has no vapour pressure, and the crystal's stability is untested.", "known_errors": ["In a check against measurements, rev-vdW-DF2 met our marks for enthalpies and temperatures, but missed our mark for changes between like compounds. They're mostly halides, carbonyls, cyclopentadienyls and β-diketonates, with no amide or alkoxide. Some vibrations, single points and gases' shapes were redone after its first scores.", "On 69 measured crystals the enthalpy's mean error was 13% in rev-vdW-DF2, 13% in r²SCAN-D4, 19% in r²SCAN+rVV10 and 11% in PBE0-D4, with biases of +8%, +3%, +17% and +3%. Part of that is the measurements', as two of one compound differ by 13% on average, in the 39 that have several. In rev-vdW-DF2 the change between 92 like pairs was off by 14 kJ/mol (81% of its mean size), with the right sign in 40 of the 53 changes of 10 kJ/mol or more.", "On 29, the kelvins at which a measured pressure is reached were off by 8%, 12%, 8% and 12%, in that order of methods, and the pressures by a mean 1.0, 1.6, 1.0 and 1.7 powers of ten. For the 16 metal-organics, hypothetical packings included, log10 of the calculated pressure over the measured one averaged +1.2, +1.9, +0.1 and +2.4, and 9 M(acac)3's entropies of sublimation were 12 to 20% too high, which r²SCAN+rVV10's high enthalpies offset.", "Hypothetical packings were off by 24% in 25 enthalpies and 15% in 6 temperatures, in rev-vdW-DF2. The worst temperature, ZrBr4's, was off by -44%.", "A second DFT program, our DFT code, repeated 44 early crystals' static energies on the same structures. It differed by a mean 1.5% in r²SCAN+rVV10, but was always lower in rev-vdW-DF2: by 4 to 7% for compounds with carbon, and by up to 18% for halides.", "In small crystals, 680 eV (six tested) or finer grids (five) moved the static energies by 0.6% at most. Another 3 Å on the least vacuum and the mesh's least repeat (eleven) moved them by up to 0.3%, or 2% in SbI3. A larger cell for the vibrations moved six crystals' entropies by up to 1.6%, and their lowest optical modes by up to 7%, but in 39 whose first cell had forces of over 0.04 eV/Å it moved the entropy by up to 6%, and in 17 of those a low mode by 10 to 58%. ", "For a random 30 early molecules of over 35 atoms, a longer search of the gas's shapes, from another seed, gained at most 0.6 kJ/mol (0.3% of the static energy). "], "spin": {"net_unpaired_electrons": "0", "about": "No other spin of the crystal's own molecule was calculated."}, "sublimation": [{"change": "Ru(C5H4SiMe3)2, crystal → Ru(C5H4SiMe3)2, gas", "static_energy_kJ_per_mol": {"rev-vdW-DF2": 125.8, "r²SCAN-D4": 111.7, "r²SCAN+rVV10": 128.9, "PBE0-D4": 109.0, "range": "19.9 kJ/mol, 17% of their mean size"}, "enthalpy_at_298_K_kJ_per_mol_guessed_as_2RT_less": {"rev-vdW-DF2": 120.8, "r²SCAN-D4": 106.7, "r²SCAN+rVV10": 124.0, "PBE0-D4": 104.1, "range": "19.9 kJ/mol, 17% of their mean size"}}], "parts_of_the_first_static_energy_kJ_per_mol": {"parting_the_rigid_molecules_in_rev-vdW-DF2": 133.3, "their_relaxing_in_the_gas_in_rev-vdW-DF2": -7.5, "the_D4_term_of_r²SCAN-D4": 80.1, "the_D4_term_of_PBE0-D4": 132.2}, "in_rev-vdW-DF2": {"mean_bonds_Å": {"relaxed_crystal": {"Ru–C": 2.192}, "gas": {"Ru–C": 2.185}}, "crystal": {"density_g_per_cm3": 1.512, "short_contacts_between_molecules_Å": {"H···H": 2.24, "C···H": 2.87, "C···C": 3.59}, "space_group": "P2_1/c", "hall_symbol": "-P 2ybc", "cell_Å_and_degrees": [6.047, 7.872, 17.369, 90.0, 93.602, 90.0], "fractional_sites": "Ru 0.0000 0.5000 0.5000; Si 0.2694 0.2535 0.6555; C 0.4376 0.2957 0.7487; C 0.4496 0.1527 0.5840; C 0.0279 0.1124 0.6741; C 0.1354 0.7291 0.5571; C 0.9246 0.6909 0.5864; C 0.2805 0.5883 0.5750; C 0.9404 0.5272 0.6223; C 0.1614 0.4609 0.6159; H 0.5037 0.1777 0.7755; H 0.5799 0.3794 0.7396; H 0.3343 0.3592 0.7901; H 0.3526 0.1226 0.5299; H 0.5854 0.2387 0.5699; H 0.5232 0.0339 0.6074; H 0.9208 0.0954 0.6210; H 0.9260 0.1649 0.7189; H 0.0855 0.9855 0.6934; H 0.1784 0.8450 0.5273; H 0.7789 0.7724 0.5829; H 0.4526 0.5788 0.5600; H 0.8072 0.4630 0.6501"}, "gas": {"Ru(C5H4SiMe3)2": {"search": "The learned potential OrbMol-v2 relaxed 32 shaken starts, with any groups turned, and no other isomer tried. DFT relaxed the shape that it has in the crystal's start, and the potential's lowest. The first ended lower, by 0.3 kJ/mol. One ring was then turned halfway to its next atom and it was relaxed again, which gained under 0.3 kJ/mol, if anything.", "ligand_atoms_at_bonding_distance": "Ru has 10 C", "dipole_D": 0.12, "structure_Å": "Ru 0.298 -0.008 -0.312; Si -2.610 1.501 -1.754; Si 1.833 -1.480 2.568; C -4.088 1.049 -2.834; C -1.610 2.846 -2.610; C -3.229 2.084 -0.076; C 2.991 -1.019 3.982; C 0.171 -2.000 3.278; C 2.606 -2.873 1.567; C 0.157 -1.613 -1.792; C -0.608 -1.973 -0.635; C 0.714 1.971 0.524; C 1.825 1.558 -0.283; C -0.409 -0.411 -2.333; C -1.640 -0.993 -0.465; C 0.567 1.022 1.590; C 2.359 0.357 0.290; C -1.533 -0.007 -1.518; C 1.587 0.006 1.462; H -4.745 1.919 -2.998; H -3.760 0.683 -3.820; H -4.691 0.255 -2.367; H -0.722 3.122 -2.021; H -1.265 2.514 -3.602; H -2.219 3.752 -2.759; H -2.394 2.349 0.590; H -3.821 1.300 0.424; H -3.878 2.969 -0.183; H 3.163 -1.876 4.654; H 2.574 -0.196 4.583; H 3.970 -0.689 3.600; H -0.540 -2.268 2.482; H -0.280 -1.187 3.870; H 0.284 -2.870 3.946; H 2.760 -3.767 2.193; H 1.970 -3.157 0.715; H 3.590 -2.578 1.168; H 1.010 -2.157 -2.191; H -0.441 -2.844 -0.004; H 0.099 2.853 0.363; H 2.198 2.069 -1.168; H -0.046 0.114 -3.215; H -2.385 -0.993 0.329; H -0.192 1.064 2.369; H 3.210 -0.201 -0.098"}}}, "run_times": ["r²SCAN single point on a molecule, to choose its spin, in VASP (45 atoms): 98 s on 16 vCPUs (AMD EPYC).", "rev-vdW-DF2 relaxation of a crystal and its cell in VASP (90 atoms): 596 s on 16 vCPUs (AMD EPYC).", "single points on a crystal, up to r²SCAN+rVV10, in VASP (90 atoms): 339 s on 16 vCPUs (AMD EPYC).", "single points on a crystal, up to PBE0, in VASP (90 atoms): 1,600 s on 16 vCPUs (AMD EPYC).", "rev-vdW-DF2 single point on a molecule in its crystal's shape, in VASP (45 atoms): 184 s on 16 vCPUs (AMD EPYC).", "a search of a molecule's shapes, with the learned potential OrbMol-v2 (45 atoms): 253 s on 8 vCPUs (AMD EPYC).", "rev-vdW-DF2 relaxation of a molecule in VASP, 3 runs (45 atoms): 1,196 to 5,215 s each on 16 vCPUs (AMD EPYC, Intel Xeon).", "single points on a molecule, up to r²SCAN+rVV10, in VASP (45 atoms): 614 s on 16 vCPUs (AMD EPYC).", "single points on a molecule, up to PBE0, in VASP (45 atoms): 363 s on 16 vCPUs (AMD EPYC)."]}